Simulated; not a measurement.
{"material": "amorphous Si₉₃B₇ oxynitride with 33% N", "family": "silicate glasses and oxynitrides", "design": {"base": "Si", "second": "B", "second_percent": 7, "third": null, "third_percent": 0, "fourth": null, "fourth_percent": 0, "nitrogen": 33}, "nominal_atomic_percent": {"B": 2.61, "N": 20.72, "O": 42.06, "Si": 34.62}, "method": "One cell of this glass, which learned potentials quenched from the melt and DFT then relaxed. One cell's values scatter about the glass's. Springs kept the hot anions from pairing. So fast a quench leaves more disorder than a real glass has, and the composition may really crystallise or unmix. VASP then calculated the cells in r²SCAN+rVV10 at one k-point, without spin. A cell counts as relaxed if no force is over 0.15 eV/Å. A learned potential proposes how the ions follow a strain or a field, and directions in which it slides are pinned. That can leave one cell's modulus a fifth too high. The moduli are Voigt's averages, an upper bound. Neighbours are counted within 1.32 times the cation's usual distance to its three nearest anions, and their means are over the cations. The mean bond length averages each kind of bond's median. The formation energy is from the elements' crystals and molecules, whose runs had their own cutoff and k-meshes, with no correction. The electrons' responses are plain r²SCAN's. The spectrum is of independent electrons on a finer mesh, with the empty bands raised by HSE06's shift. Tauc's line is fitted where α is 30,000 to 200,000 per cm, and no gap is given where it ends well below the cells' lowest transitions. The index is at 633 nm, from ε∞ in a finite field, with that spectrum's dispersion.", "check_against_measurements": {"summary": "Against measurements on dense films and bulk glasses of oxides and oxynitrides, this method's mean error, and its root-mean-square error in a change, were: density 1% low and 5% (45 cases); Young's modulus 18% low and 21% (29 cases); index 1% high and 3% (34 cases); dielectric constant κ 3% low and 37% (76 cases); Tauc gap 13% low and 23% (31 cases, and 1 with no value). Over amorphous materials of all sorts, they were 1% high and 2% for 50 bond lengths, and 1% high and 13% for 53 coordination numbers. No formation energy or thermal conductivity was compared.", "properties": {"density": {"bar": "met", "least_change_taken_as_resolved": "12%"}, "Young's modulus": {"bar": "missed, with an error in a change of 21% (23% among films), against a bar of 11% and 64% for predicting no change", "least_change_taken_as_resolved": "26%"}, "refractive index": {"bar": "missed, with an error in a change of 4.1% among films, against a bar of 3.5% and 19% for predicting no change", "least_change_taken_as_resolved": "7%"}, "dielectric constant κ": {"bar": "missed, with an error in a change of 37% (45% among films), against a bar of 15% and 90% for predicting no change", "least_change_taken_as_resolved": "45%"}, "Tauc gap": {"bar": "missed, with an error in a change of 23%, against a bar of 9% and 39% for predicting no change", "least_change_taken_as_resolved": "26%"}, "mean bond length": {"bar": "missed, with an error in a change of 2.7% among films, against a bar of 2% and 22% for predicting no change", "least_change_taken_as_resolved": "4%"}, "mean coordination number": {"bar": "missed, with an error in a change of 13% (15% among films), against a bar of 10% and 69% for predicting no change", "least_change_taken_as_resolved": "17%"}}}, "caution": "Some of these results are doubtful; see the notes after them.", "atoms_in_the_cell": {"B": 3, "N": 21, "O": 43, "Si": 35}, "density_g_per_cm3": 2.461, "youngs_modulus_gpa": 104.224, "mean_coordination": 3.842, "mean_bond_length_angstrom": 1.653, "formation_energy_ev_per_atom": -2.182, "static_dielectric_constant": 5.052, "refractive_index": 1.651, "tauc_gap_ev": 4.386, "bulk_modulus_gpa": 73.691, "shear_modulus_gpa": 41.219, "electronic_dielectric_constant": 2.674, "hse06_gap_between_levels_at_gamma_ev": 4.554, "failures": [], "structure_from_the_learned_potential": {"cubic_cell_side_angstrom": 11.048, "positions_angstrom": {"B": [[5.543, 9.622, 1.034], [7.64, 6.192, 9.234], [8.635, 10.872, 1.604]], "N": [[7.358, 1.378, 9.319], [2.724, 5.762, 10.551], [2.776, 10.362, 8.11], [10.341, 10.115, 5.512], [5.36, 2.494, 2.182], [2.934, 6.259, 5.004], [3.047, 7.302, 7.931], [4.497, 1.36, 9.209], [3.446, 9.014, 6.141], [5.306, 7.521, 4.465], [5.087, 10.921, 1.538], [7.698, 0.689, 1.62], [1.876, 1.063, 10.174], [1.679, 0.128, 5.308], [0.145, 5.436, 0.469], [9.607, 7.939, 10.841], [7.378, 7.625, 9.325], [9.9, 7.861, 8.0], [10.831, 3.324, 2.838], [9.341, 5.734, 1.857], [8.966, 5.72, 9.707]], "O": [[6.806, 5.352, 8.576], [0.683, 5.879, 3.211], [0.888, 7.996, 6.307], [9.419, 5.359, 7.101], [4.157, 9.87, 3.83], [10.198, 1.13, 9.277], [9.915, 7.162, 5.256], [5.9, 9.484, 10.78], [9.566, 9.965, 1.612], [5.045, 4.832, 3.78], [1.683, 2.759, 4.783], [2.732, 7.529, 2.628], [8.514, 5.195, 4.482], [0.152, 10.117, 10.564], [1.207, 3.501, 10.152], [5.95, 9.878, 5.725], [5.194, 9.1, 8.381], [8.316, 8.886, 6.21], [7.286, 4.163, 2.488], [2.577, 10.099, 1.823], [8.05, 0.227, 4.871], [10.193, 1.889, 5.212], [0.657, 8.349, 1.303], [0.245, 0.594, 3.17], [5.88, 3.105, 7.656], [5.389, 5.43, 6.285], [8.9, 0.718, 7.212], [0.504, 5.708, 8.84], [2.796, 4.997, 2.226], [4.228, 4.938, 8.53], [3.538, 3.343, 0.168], [1.762, 2.208, 1.518], [10.885, 4.502, 5.296], [3.3, 1.17, 3.367], [7.328, 9.11, 3.668], [10.628, 1.347, 0.719], [5.554, 8.516, 1.832], [4.815, 7.152, 9.959], [0.989, 9.129, 3.697], [7.112, 6.682, 2.683], [8.675, 10.045, 9.261], [3.694, 1.06, 6.059], [5.125, 5.071, 1.176]], "Si": [[5.963, 1.869, 8.719], [4.768, 9.027, 5.037], [5.609, 4.695, 7.719], [3.123, 0.58, 9.184], [6.327, 7.954, 3.14], [1.782, 8.788, 2.346], [10.516, 9.102, 0.555], [2.281, 6.118, 3.314], [2.343, 7.409, 6.256], [10.873, 4.981, 2.117], [0.175, 0.668, 10.398], [9.694, 5.593, 5.517], [2.17, 2.54, 11.036], [3.779, 10.865, 2.622], [7.485, 9.773, 5.158], [3.691, 8.887, 7.885], [10.037, 6.153, 8.375], [8.707, 0.596, 8.808], [5.677, 4.085, 2.416], [8.91, 8.452, 9.286], [0.066, 3.092, 4.569], [3.575, 4.866, 0.774], [5.889, 8.322, 9.645], [2.823, 10.712, 6.415], [1.149, 5.124, 10.224], [10.005, 8.467, 6.275], [9.41, 0.533, 5.728], [0.477, 10.488, 4.376], [8.099, 5.454, 2.933], [6.142, 1.2, 1.704], [0.292, 1.842, 2.091], [2.631, 1.45, 4.806], [9.66, 6.237, 0.2], [3.653, 6.284, 9.216], [4.709, 5.945, 4.9]]}}, "structure_relaxed_by_dft": {"cubic_cell_side_angstrom": 11.046, "positions_angstrom": {"B": [[5.555, 9.619, 1.035], [7.634, 6.195, 9.222], [8.626, 10.867, 1.628]], "N": [[7.354, 1.394, 9.319], [2.722, 5.764, 10.556], [2.78, 10.362, 8.105], [10.346, 10.117, 5.516], [5.345, 2.49, 2.203], [2.924, 6.252, 5.006], [3.043, 7.292, 7.928], [4.489, 1.365, 9.201], [3.445, 9.011, 6.139], [5.299, 7.52, 4.463], [5.116, 10.92, 1.547], [7.728, 0.732, 1.629], [1.867, 1.06, 10.176], [1.69, 0.123, 5.304], [0.136, 5.43, 0.462], [9.596, 7.938, 10.841], [7.376, 7.626, 9.318], [9.898, 7.863, 7.998], [10.825, 3.321, 2.845], [9.338, 5.735, 1.859], [8.964, 5.726, 9.697]], "O": [[6.793, 5.355, 8.571], [0.676, 5.878, 3.21], [0.885, 8.014, 6.309], [9.42, 5.364, 7.095], [4.153, 9.867, 3.826], [10.191, 1.134, 9.273], [9.925, 7.161, 5.244], [5.919, 9.483, 10.778], [9.551, 9.949, 1.632], [5.036, 4.835, 3.78], [1.697, 2.761, 4.786], [2.735, 7.513, 2.623], [8.526, 5.184, 4.474], [0.136, 10.116, 10.571], [1.218, 3.502, 10.137], [5.953, 9.877, 5.726], [5.189, 9.091, 8.372], [8.322, 8.877, 6.195], [7.28, 4.156, 2.492], [2.598, 10.082, 1.8], [8.057, 0.224, 4.861], [10.204, 1.889, 5.219], [0.656, 8.344, 1.303], [0.255, 0.594, 3.169], [5.865, 3.105, 7.645], [5.381, 5.435, 6.285], [8.886, 0.713, 7.209], [0.509, 5.717, 8.839], [2.783, 4.982, 2.22], [4.226, 4.933, 8.54], [3.548, 3.338, 0.168], [1.755, 2.213, 1.514], [10.898, 4.505, 5.301], [3.291, 1.164, 3.352], [7.315, 9.111, 3.657], [10.615, 1.344, 0.725], [5.543, 8.504, 1.823], [4.808, 7.16, 9.968], [1.007, 9.13, 3.694], [7.105, 6.674, 2.682], [8.666, 10.052, 9.26], [3.706, 1.063, 6.055], [5.127, 5.07, 1.178]], "Si": [[5.959, 1.875, 8.715], [4.767, 9.031, 5.035], [5.6, 4.698, 7.715], [3.117, 0.584, 9.182], [6.315, 7.947, 3.132], [1.792, 8.779, 2.339], [10.502, 9.095, 0.568], [2.277, 6.105, 3.316], [2.332, 7.402, 6.258], [10.87, 4.978, 2.114], [0.165, 0.671, 10.401], [9.7, 5.594, 5.512], [2.176, 2.539, 11.031], [3.79, 10.862, 2.611], [7.484, 9.768, 5.15], [3.686, 8.88, 7.88], [10.037, 6.153, 8.372], [8.697, 0.604, 8.805], [5.67, 4.081, 2.424], [8.909, 8.461, 9.284], [0.077, 3.094, 4.573], [3.576, 4.863, 0.772], [5.889, 8.325, 9.642], [2.831, 10.714, 6.413], [1.15, 5.124, 10.22], [10.019, 8.463, 6.273], [9.41, 0.535, 5.729], [0.484, 10.484, 4.375], [8.096, 5.448, 2.93], [6.159, 1.209, 1.731], [0.286, 1.844, 2.093], [2.642, 1.447, 4.799], [9.651, 6.234, 0.199], [3.651, 6.284, 9.221], [4.702, 5.948, 4.899]]}}, "notes_on_the_results": {"known_limit": "Over the 6 cells of amorphous Si₉₃B₇ oxynitride with 33% N, 3 of the 16 B atoms have only two neighbours. The learned potential's fast quench often leaves such atoms, so boron's coordination here, and the properties that depend on it, needn't be a real glass's."}, "run_times": ["melt and quench on the learned potential PET-MAD-S 1.6 (with VASP's single points, to correct its pressure), 6 runs (97 to 102 atoms): 6,580 to 8,179 s each on 4 vCPUs (AMD EPYC).", "r²SCAN+rVV10 relaxation in VASP, 6 runs (97 to 102 atoms): 197 to 536 s each on 16 vCPUs (AMD EPYC, Intel Xeon).", "r²SCAN response to a field in VASP, 4 runs (97 to 102 atoms): 705 to 1,636 s each on 16 vCPUs (AMD EPYC, Intel Xeon).", "r²SCAN response to a field in VASP (again, by damped steps, as the Born charges had missed their sum rule), 2 runs (102 atoms): 947 to 2,357 s each on 16 vCPUs (AMD EPYC, Intel Xeon).", "r²SCAN+rVV10 force constants in VASP, 4 runs (97 to 102 atoms): 547 to 633 s each on 16 vCPUs (AMD EPYC, Intel Xeon).", "r²SCAN+rVV10 elastic constants in VASP, 6 runs (97 to 102 atoms): 547 to 1,328 s each on 16 vCPUs (AMD EPYC, Intel Xeon).", "HSE06 levels in VASP, 4 runs (97 to 102 atoms): 136 to 168 s each on 16 vCPUs (AMD EPYC, Intel Xeon).", "r²SCAN optical spectrum in VASP, 4 runs (97 to 102 atoms): 369 to 815 s each on 16 vCPUs (AMD EPYC, Intel Xeon)."]}